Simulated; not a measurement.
{"formula": "ZnSeF", "space_group": "C2", "property": "Bader charges", "method": {"name": "r²SCAN, with Bader's analysis of the density", "program": "our DFT code", "known_error": "In our tests on over 100 crystals, our DFT code's and VASP's mean charges of an element differed by 0.01 e in the median, and by about 0.3 e at most, in perchlorates, where our DFT code's match a calculation with all the electrons."}, "notes": ["A Bader charge is not an oxidation state: in a salt it's usually smaller, and in an alloy it also counts how the atoms share the space.", "Our own script averages the atoms' charges, and gives any maximum of the density on a bond between two like atoms of a non-metal or metalloid to those atoms.", "The remaining notes are on the crystal's structure and ground state.", "The gap in r²SCAN is typically 20 to 30% too narrow, by our tests."], "values": {"mean_charges_e": {"Zn": 1.12, "Se": -0.35, "F": -0.77}, "mean_basin_volumes_Å3": {"Zn": 13.4, "Se": 32.4, "F": 17.0}}, "structure": {"cell": {"a": 8.45, "b": 6.36, "c": 5.956, "beta": 127.99}, "sites": [["Zn", "4c", 0.1335, 0, 0.3747], ["Se", "4c", 0.0276, 0.6367, 0.3248], ["F", "2a", 0, 0.1161, 0], ["F", "2b", 0, 0.1477, 0.5]], "relaxed_in": "r²SCAN", "starting_structure": "a calculated one from the Alexandria database"}, "ground_state": {"method": "r²SCAN", "program": "our DFT code", "energy_above_hull_meV_per_atom": 117, "magnetic_order": "none"}, "run_times": {"this_property": ["Our DFT code, r²SCAN single point with Bader charges (6 atoms, 7×7×7 k-mesh): 23 s on 4 vCPUs (AMD EPYC)."]}}